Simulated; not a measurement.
{"formula": "Dy2ZnS4", "space_group": "Pnma", "property": "point defect", "of": {"defect": "Mg on Dy's site", "site": ["Dy", "4a", 0, 0, 0]}, "method": {"name": "r²SCAN supercell at one k-point, searched from several starting structures in PBEsol, corrected for its size, and set against HSE06's band edges", "program": "VASP 6.6.1, with our DFT code for the band edges and the permittivity, and pydefect 0.10.1 for the correction", "known_error": "Twenty-four acceptors' levels were 0.26 eV from measured ones on average, and mostly too deep, and localised holes were up to 0.8 eV too deep; formation energies were 0.5 eV off for Schottky and Frenkel pairs, nearly all in halides, and a like calculation of neutral oxygen vacancies was 0.8 eV off."}, "notes": ["Aligned by the mean electrostatic potential, HSE06's valence-band top lies 0.38 eV below r²SCAN's, and its conduction-band bottom 0.19 eV above r²SCAN's, whose gap is 2.75 eV with the supercell's settings. The 4f electrons of Dy are held in the core, so any band edge, level or trapping that they would bring is left out. Unless it is said below, a deep level stays put while those edges move, so its depth changes by that edge's shift.", "This Mg has no valence electron left to give once the defect's charge is −1, so at +3 the further holes are on the host's atoms. Only the nearest neighbours are listed, so longer bonds may be left out. HSE06 often makes so wide a gap too narrow, by a few tenths of an eV or, in the widest, by over 2 eV, so levels may lie further from one edge or both than is given, and one just inside the true gap may be missed. The edges' error also passes into the formation energies of charged states, and of those with a shallow or localised carrier.", "The remaining notes are on the crystal's structure and ground state.", "Dy is calculated as trivalent, with its 4f electrons held in the core, so their moment and levels are left out. Its PAW file is pslibrary's, regenerated with an added f projector that was set by agreement with VASP.", "The gap in r²SCAN is usually too narrow, but the 4f levels that are left out, above all Pr's and Tb's, can really lie inside a wide gap, and make the real one narrower still."], "caution": "Some of these results are doubtful; see the notes after them.", "values": {"host_band_gap_eV": 3.32, "stable_charges": [3, 0, -1], "transition_levels": [{"charges": "+3/0", "above_valence_band_eV": 0.3, "below_conduction_band_eV": 3.03}, {"charges": "0/-1", "above_valence_band_eV": 0.43, "below_conduction_band_eV": 2.89, "kind": "hole localised at the defect"}], "formation_energy_with_fermi_level_at_valence_band_top_eV": {"+3": 0.45, "+2": 1.06, "+1": 1.63, "0": 1.34, "-1": 1.77}, "formation_energy_with_fermi_level_in_mid_gap_eV": 0.11, "growth_for_these_energies": {"favours_the_defect": "most", "chemical_potentials_from_elements_at_0_K_eV": {"Mg": -3.31, "Dy": -5.96}, "in_equilibrium_with": ["the phases into which the crystal would decompose, in its place", "solid Dy₂S₃ (structure by analogy)", "solid Dy₆S₁₁ (structure by analogy)", "solid MgS from the Materials Project"]}, "unpaired_electrons_outside_4f_shells": {"+3": 0, "0": 1, "-1": 0}, "capture_of_a_carrier": {"charge_before": 0, "captures": "electron", "zero_phonon_line_eV": 2.89, "relaxation_energy_eV": 0.7, "mean_phonon_energy_meV": 21, "huang_rhys_factor": 33.1, "classical_barrier_to_nonradiative_capture_eV": 1.73, "emission_peak_if_radiative_eV": 2.2, "emission_width_at_300_K_eV": 0.46}}, "structure": {"cell": {"a": 13.49, "b": 7.879, "c": 6.301}, "sites": [["Dy", "4a", 0, 0, 0], ["Dy", "4c", 0.2336, 0.25, 0.4939], ["Zn", "4c", 0.4081, 0.25, 0.911], ["S", "4c", 0.069, 0.25, 0.7419], ["S", "4c", 0.4098, 0.25, 0.2731], ["S", "8d", 0.1681, 0.5154, 0.2454]], "relaxed_in": "r²SCAN", "starting_structure": "a calculated one from the Materials Project"}, "ground_state": {"method": "r²SCAN", "program": "our DFT code", "energy_above_hull_meV_per_atom": 19, "magnetic_order_without_4f_moments": "none"}, "notes_on_the_results": {"notes": ["Charges from +3 to −1 were calculated, in a supercell of 56 atoms whose images lie 10.1 Å apart. There, at one mean-value k-point, away from Γ, VASP relaxed 22 defect structures with PBEsol, and then, with r²SCAN, the best at each charge that the defect held. A relaxation stops, often at its first step in the second functional, once it is predicted to gain under 4 meV more in the first or 8 meV in the second, and that gain is counted. One that runs out of steps may have up to 50 meV left. The size correction (after Kumagai and Oba) uses a static permittivity of 12.2 to 14.8 by axis. Of two sites it is on the one that is lowest at a charge of −1, by 0.11 eV in PBEsol. Its other charges were started only there, and on another site its levels may differ.", "The level (+3/0) takes more than one electron at once (negative U), and there the charge +2 lies 0.31 eV higher and +1 lies 0.59 eV higher. At the level (0/−1) the hole is localised on a single S (one with 2 Dy, 1 Mg and 1 Zn neighbours). Its energy is taken from the orbital that it empties, in the distorted cell with that orbital filled, since r²SCAN would spread it out, and moves with the valence-band top from r²SCAN to HSE06.", "At a charge of −1, it has 6 S at 2.63 to 2.70 Å, where Dy had 6 S at 2.72 to 2.75 Å. At a charge of +3, it has 4 S at 2.35 to 2.51 Å, where Dy had 6 S at 2.72 to 2.75 Å (of which 2 S are now 3.45 to 3.59 Å away), and lies 1.3 Å off the site, and one S atom has moved 2.4 Å towards the defect's site, and two S have formed a bond of 2.06 Å. At a charge of 0 the defect has the localised hole. 64% of its orbital is on one S, with 7% on another S nearby. The first S's bond to Zn, of 2.35 Å, lengthens by 0.02 Å, its bond to Mg, of 2.69 Å, lengthens by 0.69 Å, and its 2 bonds to Dy, of 2.72 to 2.75 Å, lengthen by 0.08 Å. The S moves 0.42 Å relative to those neighbours.", "At a charge of +1 it or the atoms near it can rearrange, but the best such structure that was found misses being stable by 0.59 eV where it comes nearest: it has 4 S at 2.40 to 2.46 Å, where Dy had 6 S at 2.72 to 2.75 Å (of which 2 S are now 3.32 to 3.59 Å away), and lies 0.6 Å off the site, and one S atom has moved 2.9 Å off its site, and two S have formed a bond of 2.14 Å.", "These energies put the crystal 19 meV per atom above its competing phases of other formulas, which is within the functional's error, so it is taken as level with them, which narrows the chemical potentials' range or fixes them.", "At a charge of 0 the defect can capture an electron from the conduction-band bottom, which frees 2.89 eV. The atoms then move, by 4.6 amu^½ Å in mass-weighted distance, and give 0.70 eV to phonons, so the emission peaks at 2.20 eV. Of that relaxation, 0.16 eV is the correction for the cell's size, mostly for the ions' polarisation beyond it. The motion and its forces are only those within the cell. By the forces that set off that motion, the phonons' mean energy is 21 meV, and so the Huang–Rhys factor is 33. That makes the band 0.29 eV wide at half its height in the cold, and 0.46 eV at 300 K. The two states' parabolas cross 1.7 eV up, which is the classical barrier to capture without light. Any error in HSE06's gap passes into these energies. Stiff modes rule the phonons' mean energy, so the Huang–Rhys factor is a lower bound. In our tests in GaN, this method's emission peaks were 0.15 to 0.9 eV too low.", "That near the valence-band top, and at so high a charge, (+3/0) may not lie in the gap at all, given the error of the correction for the cell's size.", "With the Fermi level less than 1.55 eV below the conduction-band bottom its energy is below zero, so it would form until it had pushed the Fermi level back.", "The remaining notes are on the crystal's structure and ground state.", "Learned potentials relaxed some other structures of this formula and put them higher, and DFT didn't calculate them, so one may still be lower."]}, "run_times": {"this_property": ["Our DFT code, r²SCAN single point (28 atoms, 18 k-points): 33 s on 4 vCPUs (Intel Xeon).", "Our DFT code, HSE06 single point (28 atoms, 18 k-points): 2.7 min on 32 vCPUs (Intel Xeon).", "Our DFT code, r²SCAN single point with band energies (28 atoms, 32 k-points, bands at 4 k-points): 10 s on 16 vCPUs (AMD EPYC).", "Our DFT code, r²SCAN DFPT Γ-point phonons, permittivity and Born charges with their ground state (28 atoms, 24 k-points, 192-point k-mesh for the field's response in a reduced basis): 13 min on 16 vCPUs (AMD EPYC).", "pydefect, finite-size charge corrections, 30 runs: 2 to 5 s each on 4 vCPUs (AMD EPYC), summing to 96 s.", "Its runs, timed or not, include those on the perfect crystal, and any on an element, but not those behind its hull of competing phases."]}}